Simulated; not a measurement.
{"formula": "CeAu2Cl6", "space_group": "C2/c", "property": "a calculation that gave no result", "of": {"calculation": "the spins' linear response", "settings": {"transition": "Curie", "functional": "r2SCAN"}}, "method": {"name": "the spins' linear response, for the crystal as relaxed in r²SCAN+rVV10", "program": "dft"}, "notes": ["The remaining notes are on the crystal's structure and ground state.", "r²SCAN leaves the 4f electron of trivalent Ce at the Fermi level, which can make an insulator a metal. A partly filled 4f shell has several states in r²SCAN, and a calculation can end in one that is up to 0.1 eV per atom above the lowest.", "Without a U, r²SCAN+rVV10 can turn an insulating oxide or halide with moments into a metal.", "r²SCAN+rVV10 can give a metal moments that are too large, or that the real one lacks, and can choose the wrong order."], "caution": "The crystal's structure or ground state is in some doubt; see the notes after the results.", "structure": {"cell": {"a": 12.54, "b": 12.039, "c": 6.526, "beta": 100.47}, "sites": [["Ce", "4e", 0, 0.1129, 0.25], ["Au", "8f", 0.1186, 0.4996, 0.3253], ["Cl", "8f", 0.119, 0.0635, 0.6276], ["Cl", "8f", 0.1297, 0.2375, 0.1048], ["Cl", "8f", 0.1269, 0.3648, 0.5794]], "relaxed_in": "r²SCAN+rVV10", "starting_structure": "a calculated one from the Alexandria database"}, "ground_state": {"method": "r²SCAN+rVV10", "program": "dft", "energy_above_hull_meV_per_atom": 92, "magnetic_order": "ferromagnetic", "kind_of_order_is_decided_in_this_method": false}, "notes_on_the_results": {"notes": ["The calculation in r²SCAN gave no ordering temperature. The order doesn't hold on the finer mesh, since some of its spins turn over, so there are no values.", "The remaining notes are on the crystal's structure and ground state.", "The crystal's relaxation moved far from the starting structure.", "The magnetic order is undecided, since the lowest states are too close to rank with confidence.", "In its magnetic order, a distortion shifts atoms by up to 0.04 Å, which is averaged out in the structure that is given.", "Spin–orbit coupling takes the ground state's density of states at the Fermi level from 0.47 to 0.78 per eV per atom. So large a change may come from a sharp peak, and is then unreliable."]}, "run_times": {"this_calculation": ["r²SCAN single point (18 atoms, 30 k-points, spin-polarised, light settings): 14 s on 16 vCPUs (Intel Xeon).", "r²SCAN single point with exchange couplings (18 atoms, 196 k-points, spin-polarised): 19 min on 32 vCPUs (Intel Xeon).", "Together these used 10 vCPU-hours."]}}